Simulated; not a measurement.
{"formula": "CsAgCl2", "space_group": "Cmcm", "property": "dielectric response", "method": {"name": "r²SCAN perturbation theory for the field, and r²SCAN+rVV10 finite displacements for the vibrations, at 0 K", "program": "dft", "known_error": "In our tests against measurements, in r²SCAN, electronic permittivities under 5, in transition metals' compounds, were typically 10% off (4 crystals), and static ones under 20 were 4% off (85, mostly measured at room temperature)."}, "notes": ["The indices and the reflectance, at normal incidence, hold well below the gap and above the vibrations, and the polarisability is by Clausius and Mossotti's relation. A single permittivity is a mean over directions, and the single index and the reflectance follow from the mean electronic permittivity. The principal indices are listed lowest first, and the birefringence is their spread.", "Tensors have x along a and y in the plane of a and b, and a Born tensor is that of the atom at its site's listed position, with a row for each direction of the field. An element's sites are numbered in the structure's order.", "The listed frequencies are harmonic, at Γ and transverse, with each degenerate set given once. Stability away from Γ wasn't calculated.", "The remaining notes are on the crystal's structure and ground state.", "r²SCAN+rVV10 puts Cu's and Ag's filled d levels too high, so such a compound's gap is typically 1 to 2 eV too narrow, and can close."], "structure": {"cell": {"a": 4.348, "b": 19.109, "c": 5.576}, "sites": [["Cs", "4c", 0, 0.0838, 0.25], ["Ag", "4c", 0, 0.3007, 0.25], ["Cl", "4c", 0, 0.4325, 0.25], ["Cl", "4c", 0, 0.724, 0.25]], "relaxed_in": "r²SCAN+rVV10", "starting_structure": "a measured one from the Crystallography Open Database"}, "values": {"static_permittivity": 7.41, "electronic_permittivity": 3.18, "ionic_permittivity": 4.23, "refractive_index": 1.78, "principal_refractive_indices": [1.77, 1.78, 1.798], "birefringence": 0.028, "reflectance_below_the_gap": 0.079, "electronic_polarisability_Å3_per_formula_unit": 11.6, "static_permittivity_tensor": [[7.04, 0, 0], [0, 6.0, 0], [0, 0, 9.18]], "electronic_permittivity_tensor": [[3.13, 0, 0], [0, 3.17, 0], [0, 0, 3.23]], "born_charges_e": [{"site": "Cs", "mean": 1.35, "tensor": [[1.37, 0, 0], [0, 1.39, 0], [0, 0, 1.31]]}, {"site": "Ag", "mean": 1.19, "tensor": [[1.15, 0, 0], [0, 1.13, 0], [0, 0, 1.28]]}, {"site": "Cl1", "mean": -1.24, "tensor": [[-1.09, 0, 0], [0, -1.47, 0], [0, 0, -1.17]]}, {"site": "Cl2", "mean": -1.3, "tensor": [[-1.43, 0, 0], [0, -1.05, 0], [0, 0, -1.41]]}], "infrared_active_frequencies_cm-1": [32, 41, 71, 94, 95, 117, 156, 157, 205], "permittivity_that_each_adds": [0.0, 0.1, 0.44, 1.98, 0.84, 0.0, 0.38, 0.36, 0.13], "other_optical_frequencies_cm-1": [41, 42, 45, 49, 50, 78, 84, 122, 147, 184, 195, 220], "highest_polar_longitudinal_frequency_cm-1": 224}, "ground_state": {"method": "r²SCAN+rVV10", "program": "dft", "energy_above_hull_meV_per_atom": 0, "magnetic_order": "none"}, "notes_on_the_results": {"notes": ["Of the 4.23 that the ions add to the mean permittivity, 1.98 comes from the vibration at 94 cm⁻¹ (kinetic energy 77% Cl, 12% Ag and 10% Cs), 0.84 from that at 95 cm⁻¹ (73% Cl and 26% Cs) and 0.44 from that at 71 cm⁻¹ (57% Cs, 33% Ag and 10% Cl). The polar vibrations' mean frequency, weighted by what each adds and taken over inverse squares, is 97 cm⁻¹. That leaves out those under 71 cm⁻¹, which together add only 0.10.", "The lowest optical vibration's kinetic energy is 47% Ag, 39% Cs and 14% Cl, and the highest one's 85% Cl and 15% Ag.", "The structure's symmetry forbids piezoelectricity."]}, "run_times": {"this_property": ["r²SCAN+rVV10 finite-difference Γ-point phonons with their ground state (8 atoms, 40 k-points): 19 s on 16 vCPUs (AMD EPYC).", "r²SCAN DFPT permittivity and Born charges with their ground state (8 atoms, 40 k-points, further k-points of its own for the field's response): 31 s on 4 vCPUs (AMD EPYC).", "Together these used 7.1 vCPU-minutes."]}}